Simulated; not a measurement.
{"step": "Ti(N(CH3)2)* → Ti(CH3NCH2)* + H*", "face": "C54-TiSi₂(111)", "about": "Part of a network of reactions for the thermal atomic layer deposition of TiSi2 on itself. The slab was cut from the crystal at rev-vdW-DF2's lattice (a = 4.805, b = 8.267, c = 8.541 Å), and is 6.9 Å thick, with its lowest 42% of atoms held and Si outermost. In rev-vdW-DF2 it had the lowest surface energy of 26 endings of 9 low-index faces that aren't polar, each in its smallest cell, at chemical potentials midway between those of the film's equilibria with its two neighbouring solids. In rev-vdW-DF2's tests of this slab with Cl, CO and an adatom, a finer k-mesh than the energies' moved an energy of adsorption by up to 0.01 eV (1.1%), a wider cell (where the site was the same) by 0.006 eV (0.5%), and more held layers by 0.04 eV (3.5%), where the percentages are of those energies' mean size. The film is taken to be this form of the crystal, though it may grow in another, or be amorphous.", "method": "Plane-wave PAW DFT in our DFT code. rev-vdW-DF2 made the structures and vibrations, from starts that learned potentials proposed, and r²SCAN+rVV10, optB88-vdW and RPBE are single points on those structures. optB88-vdW is close kin to rev-vdW-DF2, so their agreement shows little, and RPBE has no dispersion, so it binds large fragments too weakly. A star marks what is adsorbed. Each fragment is alone in its cell on a clean face, where a film that grows is crowded and rough. Energies are electronic, with no zero-point energy unless they say so. The slab is Ti24Si48, with its lowest 30 atoms held, in a cell of 1.36 nm² by 25 Å, with a dipole correction. Its k-mesh is 2×2 shifted for structures and 3×3 for energies, which are extrapolated from a Gaussian smearing of 0.2 eV. Each energy had a search for lower electronic states. rev-vdW-DF2's also tested for a magnet, and the other methods have spin only where it found one. Wavenumbers are with the slab held still, so by the reduced mass the stretch of a bond to one of its atoms is too low, by up to about half where that atom is much the lighter. Reactants and products are each at their lowest found, and apart, from runs that aren't among those timed here. Atoms count as bonded within 1.22 times the sum of their covalent radii plus 0.1 Å, and hollows of different stacking aren't told apart.", "search": "The learned potential PET-MAD began 18 scans and 40 guesses with the bonds half made, and refined the lowest, which it also tried at 24 other places. Another learned potential climbed from 32 copies of the lowest tops. DFT tried 4 of the lowest paths, and a lower one may exist. Moves between sites and conformers are taken to be faster than the step. One calculator jumped between all these structures, which is the likely cause of any warning on its trajectory's energy.", "known_errors": ["Against 15 barriers of small molecules on Ru, Rh, Ir and NiAl, derived from measurements (three are those of functionals that match molecular beams, one of them RPBE), the mean absolute error was 0.41 eV (46% of the mean size) in rev-vdW-DF2, 0.50 (55%) in r²SCAN+rVV10, 0.35 (39%) in optB88-vdW and 0.16 (18%) in RPBE. On average rev-vdW-DF2 put the 7 from the gas 0.56 eV (77%) too low, the 5 splittings on the surface 0.29 eV (31%) too low and the 3 recombinations 0.28 eV (22%) too high. In rev-vdW-DF2, 29 differences between them of over 0.2 eV (0.87 on average) were 58% off, and 86% had the right sign. So rev-vdW-DF2 missed our pass mark (0.2 eV and 25%, with differences under 50% off and 85% right in sign). RPBE met it. Trends between faces are barely tested. No measured case had a halogen, a precursor or a large ligand, or was on Mo or a silicide.", "In all 26 whole reactions that were checked against tabulated enthalpies (of metal halides, carbonyls and RuO₄), all four methods put the way from the gaseous precursor to the film too far uphill, by a mean 1.6 to 1.9 eV a molecule (47% to 57% of the mean size). Their spread doesn't show this error, and how it's shared among the steps is unknown.", "A random 162 steps were searched again on PET-MAD alone, about three times as hard and from another seed. In rev-vdW-DF2 its top was over 0.1 eV lower (about 14% of a typical barrier) in 24, and that much higher in 11. Only 10 of the lower ones were converged saddles that lead to the products, and those were at most 0.5 eV lower.", "As a test of the program alone, VASP made r²SCAN+rVV10 single points on the same structures for 1099 steps of smaller fragments without spin. Its barriers differed from our DFT code's by a mean 0.004 eV (0.6% of their mean size), and by at most 0.03."], "outcome": "The top is a saddle that was converged on DFT's forces, with a negative curvature along its mode. DFT relaxations from its two sides gave the structures before and after it. Those could stop at 0.05 eV/Å, so either may be a shelf and no true minimum.", "top_above_the_reactants_eV": {"rev-vdW-DF2": 1.06, "r²SCAN+rVV10": 1.11, "optB88-vdW": 1.12, "RPBE": 1.21, "range": "0.15 eV, 13% of their mean size (0.06 eV without RPBE)"}, "reaction_energy_eV": {"rev-vdW-DF2": 0.48, "r²SCAN+rVV10": 0.52, "optB88-vdW": 0.49, "RPBE": 0.67, "range": "0.19 eV, 35% of their mean size (0.04 eV without RPBE)", "signs": "agree"}, "rates": {"about": "By transition-state theory, at kT/h over the highest in free energy of the top and the two sides, with no tunnelling, diffusion or count of equivalent paths. Where two fragments meet, a constant is per site, and is to be multiplied by both coverages. The adsorbate's atoms vibrate harmonically on a rigid slab, with imaginary modes and those under 50 cm⁻¹ raised to that, which understates the entropy of what is loosely bound.", "°C": [200, 300, 400], "forward": {"rev-vdW-DF2_zero_point_change_to_the_top_eV": -0.18, "rev-vdW-DF2_prefactor_over_the_top_at_300_°C_per_s": "1.5e+12", "log10_rate_constant_per_s": {"rev-vdW-DF2": [2.8, 4.5, 5.7], "r²SCAN+rVV10": [2.3, 4.1, 5.3], "optB88-vdW": [2.1, 3.9, 5.2], "RPBE": [1.1, 3.1, 4.5], "range": [1.7, 1.4, 1.2], "range_without_RPBE": [0.7, 0.6, 0.5]}}, "backward": {"rev-vdW-DF2_zero_point_change_to_the_top_eV": -0.07, "rev-vdW-DF2_prefactor_over_the_top_at_300_°C_per_s": "1.7e+13", "log10_rate_constant_per_s": {"rev-vdW-DF2": [7.7, 8.8, 9.5], "r²SCAN+rVV10": [7.6, 8.7, 9.4], "optB88-vdW": [7.2, 8.3, 9.1], "RPBE": [8.1, 9.1, 9.8], "range": [0.9, 0.8, 0.7], "range_without_RPBE": [0.5, 0.5, 0.4]}}}, "in_rev-vdW-DF2": {"apart": {"Ti(N(CH3)2)*": "Ti to 4 Si and 2 Ti", "Ti(CH3NCH2)*": "Ti to 4 Si and 1 Ti; C to 1 Si", "H*": "H to 1 Si and 1 Ti"}, "along_the_path": {"before": {"eV_against_the_top_on_the_structures_mesh": -1.06, "parting_C2–H5_Å": 1.12, "bonded": "Ti to 4 Si and 2 Ti"}, "top": {"eV_against_the_top_on_the_structures_mesh": 0.0, "parting_C2–H5_Å": 1.87, "bonded": "Ti to 4 Si and 1 Ti"}, "after": {"eV_against_the_top_on_the_structures_mesh": -0.02, "parting_C2–H5_Å": 2.34, "bonded": "Ti to 4 Si and 1 Ti; H to 1 Si and 1 Ti"}}, "at_the_top": {"bonds_to_the_slab_Å": {"Ti1–Si(s)": [2.6, 2.67, 2.74, 2.77], "Ti1–Ti(s)": [2.68]}, "own_bonds_Å": {"Ti1–C2": 2.4, "Ti1–H5": 1.93, "Ti1–N6": 1.99, "C2–N6": 1.35, "N6–C7": 1.47}, "bader_charge_e": 0.61, "bader_charges_e": {"Ti1": 1.27, "C2": 0.38, "N6": -1.14, "C7": 0.31}, "work_function_eV": {"clean": 4.68, "with_it": 4.1}, "d_band_centre_of_the_bonded_atoms_when_clean_eV": 1.04, "largest_move_of_a_slab_atom_Å": 0.19, "wavenumbers_cm-1": "486i 68 76 93 128 163 177 194 234 354 402 506 544 777 899 969 1056 1069 1119 1183 1307 1393 1419 1441 1463 2902 2961 2967 2987 3071", "structure_Å": "Ti1 0.00 0.00 0.73; C2 -1.14 -1.06 2.56; H3 -2.14 -0.77 2.90; H4 -0.94 -2.13 2.48; H5 -1.60 -1.09 0.75; N6 -0.10 -0.22 2.70; C7 -0.29 1.03 3.44; H8 0.12 0.91 4.45; H9 -1.35 1.32 3.51; H10 0.27 1.85 2.95; Ti(s) 0.00 0.03 -1.95; Si(s) -0.98 -2.15 -0.71; Si(s) 1.75 1.60 -0.50; Si(s) 1.31 -2.31 0.06; Si(s) -1.88 1.66 0.04"}}, "run_times": ["a search for a fragment's poses with the learned potential PET-MAD (82 atoms): 647 s on 16 vCPUs (AMD EPYC).", "a search for a step's saddles with the learned potential PET-MAD (82 atoms): 1,324 s on 16 vCPUs (AMD EPYC).", "rev-vdW-DF2 search for a saddle and its ends in our DFT code, with the learned potential PET-MAD choosing the steps, 2 runs (82 atoms): 611 to 794 s each on 16 vCPUs (AMD EPYC).", "rev-vdW-DF2 relaxation of a slab in our DFT code (72 atoms): 25 s on 16 vCPUs (AMD EPYC).", "rev-vdW-DF2 single point on a slab in our DFT code, with a search for lower electronic states, 3 runs (72 to 82 atoms): 14 to 295 s each on 16 vCPUs (AMD EPYC).", "r²SCAN+rVV10 single point on a slab in our DFT code, with a search for lower electronic states, 2 runs (72 to 82 atoms): 85 to 165 s each on 16 vCPUs (AMD EPYC).", "optB88-vdW single point on a slab in our DFT code, with a search for lower electronic states, 2 runs (72 to 82 atoms): 27 to 66 s each on 16 vCPUs (AMD EPYC).", "RPBE single point on a slab in our DFT code, with a search for lower electronic states, 2 runs (72 to 82 atoms): 19 to 29 s each on 16 vCPUs (AMD EPYC).", "searches for saddles and their ends with a learned potential, and not DFT (82 atoms): 30 s on one shared H100.", "rev-vdW-DF2 force constants of an adsorbate by finite differences in our DFT code, 2 runs (82 atoms): 590 to 596 s each on 16 vCPUs (AMD EPYC)."]}